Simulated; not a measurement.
{"formula": "In2Ga5", "space_group": "C2/m", "property": "plasma frequency and Fermi velocity", "method": {"name": "r²SCAN", "program": "The DFT code and BoltzTraP2 26.3.1", "known_error": "In our tests on 28 metals, its plasma frequencies missed the measured ones by 13% in the median and were mostly too high, most of all in the magnets Fe and FeSn, at 1.7 and 2.6 times the measured."}, "notes": ["BoltzTraP2 interpolated the bands from 8672 irreducible k-points. The sums over the Fermi surface are at 300 K, without spin–orbit coupling. The plasma frequency is Drude's, unscreened. All electrons are taken to have one mean free path λ, which isn't calculated. Correlations that make electrons heavier are left out."], "structure": {"cell": {"a": 11.651, "b": 4.226, "c": 7.117, "beta": 122.74}, "sites": [["In", "4i", 0.374, 0, 0.6674], ["Ga", "2a", 0, 0, 0], ["Ga", "4i", 0.0881, 0, 0.7121], ["Ga", "4i", 0.2624, 0, 0.1798]], "relaxed_in": "r²SCAN", "starting_structure": "a calculated one from the Alexandria database"}, "values": {"plasma_frequency_eV": 7.32, "rms_fermi_velocity_1e5_m_per_s": 11.0, "resistivity_times_mean_free_path_1e-16_ohm_m2": 10.6, "lowest_plasma_frequency_eV": 6.35, "highest_plasma_frequency_eV": 8.07, "resistivity_times_mean_free_path_along_best_axis_1e-16_ohm_m2": 8.92, "resistivity_times_mean_free_path_along_worst_axis_1e-16_ohm_m2": 13.6}, "ground_state": {"method": "r²SCAN", "program": "dft", "energy_above_hull_meV_per_atom": 51, "magnetic_order": "none"}, "notes_on_the_results": {"notes": ["The plasma frequency is 8.07 eV at 15° from c, 7.44 along b and 6.35 at 15° from the normal to the bc plane, with a root mean square of 7.32. On their own k-mesh, these sums have 0.36 states per eV and atom at the Fermi level.", "The resistivity times λ is 8.92 × 10⁻¹⁶ Ω m² at 15° from the normal to the ab plane, 10.4 along b and 13.6 at 15° from a, with a harmonic mean of 10.6."]}, "run_times": {"this_property": ["r²SCAN single point with band energies, 12 runs (7 atoms, 288 k-points): from 6 s (bands at 164 k-points) to 38 s (bands at 2,891 k-points) on 16 vCPUs (AMD EPYC), summing to 4.0 min.", "BoltzTraP2, band interpolation and Boltzmann transport, 3 runs (7 atoms): from 12 s (6 bands, 418 irreducible k-points) to 17 s (6 bands, 1,024 irreducible k-points) on 4 vCPUs (AMD EPYC), summing to 45 s.", "BoltzTraP2, band interpolation and Boltzmann transport, 2 runs (7 atoms, 6 bands): 72 s (3,290 irreducible k-points) and 6.1 min (8,672 irreducible k-points) on 32 vCPUs (AMD EPYC).", "Together these used 5.0 vCPU-hours."]}}